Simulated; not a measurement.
{"formula": "Sr4Al6O12(SO4)", "space_group": "I-43m", "property": "Seebeck coefficient against doping and temperature", "of": {"carriers": "electrons"}, "method": {"name": "Boltzmann equation at a constant relaxation time, on HSE06's bands with spin–orbit coupling, as our own script fitted them to its levels and r²SCAN's", "program": "The DFT code and BoltzTraP2 26.3.1", "known_error": "In our only tests with gaps over 1 eV in r²SCAN, on three oxides and TiCoSb, whose gaps reach 2.2 eV, it fell short of all 14 measured coefficients, typically by a third."}, "notes": ["BoltzTraP2 interpolated the bands from 26 k-points that symmetry leaves distinct, and misses further points near the edges by about 3 meV.", "Each mass is that of one parabolic band with as many electrons and the same conductivity or Seebeck coefficient.", "While one sign of carrier conducts, the coefficient depends on how the relaxation time changes with energy, and not on its length. The second set of values has scattering in proportion to the density of states, which in doped crystals missed measurements by more, nearly always falling short, and sometimes had the wrong sign.", "The highest power factor is sought among the dopings of 10¹⁷ to 10²¹ per cm³ that give the coefficient the carriers' own sign, and leave the Fermi level within 0.5 eV of the gap.", "Doping only moves the Fermi level in the static crystal's bands, which is crude at 10²¹ per cm³. Phonon drag and polarons are left out, and whether the crystal can be so doped or so heated isn't calculated.", "The remaining notes are on the crystal's structure and ground state.", "The gap in r²SCAN is typically 20 to 30% too narrow, by our tests."], "caution": "Some of these results are doubtful; see the notes after them.", "values": {"net_doping_per_cm3": [1e+18, 1e+19, 1e+20, 1e+21], "seebeck_coefficient_microvolt_per_K": {"300 K": [-405, -214, -69, null], "600 K": [-494, -299, -124, null], "900 K": [-548, -351, -166, null]}, "seebeck_coefficient_with_scattering_by_density_of_states_microvolt_per_K": {"300 K": [-356, -172, -46, null], "600 K": [-447, -253, -88, null], "900 K": [-499, -303, -124, null]}, "conductivity_over_relaxation_time_1e18_per_ohm_m_s": {"300 K": [0.055, 0.55, 5.4, null], "600 K": [0.054, 0.54, 5.3, null], "900 K": [0.053, 0.53, 5.2, null]}, "fermi_level_above_the_conduction_band_bottom_eV": {"300 K": [-0.06, 0.01, 0.15, null], "600 K": [-0.17, -0.04, 0.14, null], "900 K": [-0.3, -0.12, 0.11, null]}, "conductivity_mass_in_electron_masses": {"300 K": [0.51, 0.51, 0.52, null], "600 K": [0.52, 0.52, 0.53, null], "900 K": [0.53, 0.53, 0.54, null]}, "seebeck_mass_in_electron_masses": {"300 K": [0.5, 0.5, 0.51, null], "600 K": [0.5, 0.5, 0.51, null], "900 K": [0.51, 0.51, 0.51, null]}, "highest_power_factor_over_relaxation_time_1e10_W_per_m_K2_s": {"300 K": 3.0, "600 K": 8.2, "900 K": 15}, "doping_at_that_power_factor_per_cm3": {"300 K": 3e+19, "600 K": 8e+19, "900 K": 2e+20}, "seebeck_coefficient_at_that_power_factor_microvolt_per_K": {"300 K": -130, "600 K": -136, "900 K": -132}, "gap_of_these_bands_eV": 5.71}, "structure": {"cell": {"a": 9.494}, "sites": [["Sr", "8c", 0.2374, 0.2374, 0.2374], ["Al", "12d", 0.25, 0.5, 0], ["S", "2a", 0, 0, 0], ["O", "8c", 0.0899, 0.0899, 0.0899], ["O", "24g", 0.1588, 0.1588, 0.4902]], "relaxed_in": "r²SCAN", "starting_structure": "a calculated one from the Open Quantum Materials Database"}, "ground_state": {"method": "r²SCAN", "program": "dft", "energy_above_hull_meV_per_atom": 9, "magnetic_order": "none"}, "notes_on_the_results": {"notes": ["The bands are r²SCAN's, corrected by a fit to HSE06's own levels at 28 k-points. Near the edges the fit misses a point that is left out of it by about 1 meV, on average.", "The bands have a gap of 5.71 eV, against a gap of 4.62 eV in r²SCAN with spin–orbit coupling.", "Within 0.3 eV of their bottom, the conduction bands have minima at Γ (one valley).", "A null Seebeck coefficient at one doping is where the Fermi level would lie over 0.5 eV beyond the gap, which wasn't calculated.", "The remaining notes are on the crystal's structure and ground state.", "The crystal lies 9 meV per atom above another structure of this formula, in space group Aem2."]}, "run_times": {"this_property": ["r²SCAN+SOC single point with band energies, 4 runs (27 atoms, 3×3×3 k-mesh): from 13 s (bands at 3 k-points) to 49 s (bands at 28 k-points) on 16 vCPUs (AMD EPYC), summing to 1.9 min.", "Gaussian-process model of a hybrid's correction to the bands, 3 runs: 1 to 2 s each on 4 vCPUs (AMD EPYC), summing to 4 s.", "HSE06+SOC single point with band energies, 2 runs (27 atoms, 2×2×2 k-mesh, light settings): 72 s (bands at 7 k-points) and 2.5 min (bands at 18 k-points) on 32 vCPUs (AMD EPYC).", "BoltzTraP2, band interpolation and Boltzmann transport (27 atoms, 34 bands, 26 irreducible k-points): 7 s on 4 vCPUs (AMD EPYC).", "BoltzTraP2, band interpolation and search for valleys (27 atoms, 34 bands, 26 irreducible k-points): 2 s on 4 vCPUs (AMD EPYC).", "Together these used 2.5 vCPU-hours."]}}